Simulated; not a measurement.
{"subject": "Diffusion of one W adatom on Ru(0001) with Zr in a quarter of its top layer", "series": ["Adatoms on Ru(0001) with Zr in a quarter of its top layer, in which the adatom changes", "W adatoms on Ru(0001), with a solute in a quarter of its top layer, in which the solute changes"], "substrate": "The cell has Ru₆₀Zr₄ and one adatom, in 10.79 × 10.79 Å at 60°, and is 21.9 Å high. It was cut from the hcp crystal (a = 2.697 Å in r²SCAN+rVV10, and r²SCAN+rVV10's c/a of 1.577), with close-packed rows along x, and its lowest 32 atoms are held. The added element's arrangement is a chosen model, p(2×2), and wasn't compared with others, such as mixed, clustered or misfitted ones. The clean slab was relaxed in each semilocal method, also from one random shake, which found nothing lower by over 0.02 eV. No other reconstruction was tried, whatever the real face does.", "method": {"r²SCAN+rVV10": "Plane-wave PAW in the DFT code, with a cutoff of 450 eV (the middle of a smooth one), 3 × 3 k-points centred on Γ, Gaussian smearing of 0.15 eV extrapolated to zero, and a dipole correction. Sites and saddles were run without spin, unless a test of each found a lower magnetic state. Each site and saddle is converged to 0.03 eV/Å on DFT's own forces, and each saddle's DFT curvature along its path is negative or nearly zero, unless a doubt says otherwise. Forces had an SCF tolerance of 1e-6 eV an atom, which is looser than the default. Each energy had the default, and the program's search for lower electronic states.", "PBEsol": "Converged in the same way at its own lattice constant (-0.2%), with a cutoff of 420 eV. Its points began at r²SCAN+rVV10's, and it had no search of its own for other sites or paths.", "RPBE": "Converged in the same way at its own lattice constant (+1.4%), with a cutoff of 420 eV. Its points began at r²SCAN+rVV10's, and it had no search of its own for other sites or paths.", "search": "The learned potential PET-MAD-S v1.6.0 and then PET-OMAD-S v1.0.0, corrected to this case's 20 r²SCAN+rVV10 points, proposed the structures. From 9 unlike places it found 2 sites and traced 1 path between sites, and 1 exchange with one surface atom, of which DFT followed the lowest if it came within about 0.6 eV of the hops. Every energy here is DFT's, but which sites a saddle joins, and the stability of each point in other directions, rest on that corrected potential. An exchange that DFT didn't follow can still end far below the adatom's lowest site.", "left_out": "The energies have no zero-point or thermal part, and no spin–orbit coupling. The cell is neutral, and the surface has no defects but those named."}, "known_errors": ["No measurement on a strained, capped, alloyed or partly covered metal was compared. Against 87 measured barriers on flat faces, mostly of metals, r²SCAN+rVV10's median error is 26% (0.08 eV), more often too high than too low, which misses our mark of 20%. Between cases that share an adatom or a substrate and differ by over 0.1 eV, it has the right order in 169 of 186 pairs, with a mean error of 47% of the mean difference. The measurements have errors too, and those of different laboratories sometimes differ severalfold. On the 67 that all three have, the median errors are 25% in r²SCAN+rVV10, 26% in PBEsol and 19% in RPBE.", "Against 26 measured adsorption energies of metal atoms, nearly all on metals, r²SCAN+rVV10's median error is 26% (0.53 eV; always guessing the measured median gives 15%), and it binds too strongly in 21. That misses our mark of 10%.", "A harder search from other starts, begun on another potential, was made for 24 random cases of this sort. It changed none of 31 barriers by over 0.03 eV, and 2 more had a value in only one of the searches. Rearranged structures are only met by chance, and it met one over 0.1 eV below the usual search's lowest in 1 of those cases. In one its lowest site was 1.6 eV (20%) higher.", "In 15 random cases on flat metals, two more layers with a finer k-mesh and more vacuum changed barriers by a mean of 0.01 eV (2% of their mean size) and at most 0.03 eV, and adsorption energies by a mean of 0.04 eV (1% or less of their mean size) and at most 0.14 eV. In 1 case the larger cell gave no barrier. In one more the two cells' lowest sites were unlike structures, 2.8 eV apart.", "In 11 random cases on flat metals, a wider cell changed barriers by a mean of 0.01 eV (3% of their mean size) and at most 0.07 eV, and adsorption energies by a mean of 0.04 eV (1% of their mean size) and at most 0.11 eV. In one more the two cells' lowest sites were unlike structures, 1.1 eV apart."], "meanings": "An adsorption energy is from the clean slab and the free atom, and is negative where the atom binds. A barrier for hopping is the highest saddle on the lowest route that was found from the adatom's lowest site to a copy of it, less that site's energy. A structure counts as rearranged, and not as a site, if an atom of the slab has left its place, or if the adatom lies over 2 Å below where it would touch the slab from above (by covalent radii).", "energies_eV": {"barrier for hopping, in the easiest direction": {"r²SCAN+rVV10": 2.474, "PBEsol": 2.424, "RPBE": 2.293}, "adsorption energy": {"r²SCAN+rVV10": -7.418, "PBEsol": -8.207, "RPBE": -6.886}}, "agreement_between_methods": ["The barrier for hopping spans 0.181 eV among these 3 methods, or 8% of their mean size.", "The adsorption energy spans 1.321 eV among these 3 methods, or 18% of their mean size.", "They agree on the sign of each energy that more than one of them gives."], "rates_per_second": {"about": "At 25, 100, 250 and 400 °C, for crossing one copy of that saddle from the site that its barrier counts from, by transition-state theory with no tunnelling or recrossing. Every method takes r²SCAN+rVV10's prefactors, which treat the adatom alone, on a held slab, as a quantum harmonic oscillator. The prefactors haven't been checked against measurements, and an error of 0.1 eV in a barrier changes a rate 49-fold at 25 °C and 5.6-fold at 400 °C.", "hopping, in the easiest direction": {"prefactor": "3.8e12, 3.8e12, 3.8e12, 3.8e12 (from vibrations of 3.2, 3.2 and 5.9 THz at the site, and 2.8 and 5.8 THz across the saddle)", "r²SCAN+rVV10": "5.8e-30, 1.5e-21, 5.6e-12, 1.1e-6", "PBEsol": "4.1e-29, 6.9e-21, 1.7e-11, 2.7e-6", "RPBE": "6.6e-27, 4.1e-19, 3.1e-10, 2.6e-5", "fastest_over_slowest": "1.1e3, 2.8e2, 55, 23"}}, "routes_in_r²SCAN+rVV10": {"barrier for hopping, in the easiest direction": "Routes of this height span the whole plane. On the corrected potential one of them has 2 moves, of 3.1 and 3.1 Å, and advances by (2.7, -4.7) Å."}, "sites_and_saddles_in_r²SCAN+rVV10": {"lowest site": {"place": "an hcp hollow (above an atom of the second layer)", "nearest_neighbours_A": "3 Ru at 2.34", "height_over_the_clean_slab's_outermost_atom_A": 1.3, "most_displaced_atom_of_the_slab": "Ru, by 0.14 Å", "adatom's_Bader_charge_e": 0.22, "adatom's_Hirshfeld_moment_muB": 0.0, "change_in_the_work_function_eV": -0.37, "atoms_around_the_adatom_A": "W 0.00 0.00 0.00; Ru 1.43 -0.82 -1.66; Ru -1.43 -0.82 -1.66; Ru 0.00 1.65 -1.66; Zr 0.00 -3.14 -1.31; Zr -2.72 1.57 -1.31; Zr 2.72 1.57 -1.31; Ru 0.00 0.00 -3.83"}, "saddle of the hop": {"energy_over_the_lowest_site_eV": 2.474, "place": "0.6 Å from a bridge", "nearest_neighbours_A": "1 Ru at 2.19, 1 Zr at 2.67", "height_over_the_clean_slab's_outermost_atom_A": 1.42, "most_displaced_atom_of_the_slab": "Ru, by 0.23 Å", "adatom's_Bader_charge_e": 0.04, "adatom's_Hirshfeld_moment_muB": 0.0, "change_in_the_work_function_eV": -0.24, "adatom's_rough_share_of_the_motion_along_the_path": 0.86, "atoms_around_the_adatom_A": "W 0.00 0.00 0.00; Ru 0.82 0.03 -2.04; Zr -2.17 0.06 -1.55; Ru -0.64 -2.19 -1.69; Ru -0.64 2.30 -1.72; Ru 2.07 -2.34 -1.88; Zr 3.41 0.02 -1.33; Ru 2.11 2.39 -1.85; Ru -0.67 0.83 -4.00"}, "other site 1": {"energy_over_the_lowest_site_eV": 0.479, "place": "an fcc hollow (above no atom of the second layer)", "nearest_neighbours_A": "3 Ru at 2.34", "height_over_the_clean_slab's_outermost_atom_A": 1.33, "most_displaced_atom_of_the_slab": "Ru, by 0.19 Å", "adatom's_Bader_charge_e": 0.24, "adatom's_Hirshfeld_moment_muB": 0.0, "change_in_the_work_function_eV": -0.35, "atoms_around_the_adatom_A": "W 0.00 0.00 0.00; Ru 1.45 0.84 -1.64; Ru -1.45 0.84 -1.64; Ru 0.00 -1.68 -1.64; Zr 2.70 -1.56 -1.33; Zr -2.70 -1.56 -1.33; Zr 0.00 3.11 -1.33; Ru 0.00 1.56 -3.90; Ru -1.35 -0.78 -3.90; Ru 1.35 -0.78 -3.90"}}, "clean_surface": {"work_function_eV": {"r²SCAN+rVV10": 4.41, "PBEsol": 4.39, "RPBE": 4.13}, "top_layer's_d_band_centre_from_the_Fermi_level_eV": {"r²SCAN+rVV10": {"Ru": -1.38, "Zr": 1.25}}}, "free_atom": {"moment_muB": {"r²SCAN+rVV10": 6.0, "PBEsol": 6.0, "RPBE": 6.0}, "note": "Each is that method's lowest state, while the real atom has 4 unpaired electrons (by ASE's table)."}, "run_times": ["r²SCAN+rVV10 relaxation of a bulk metal in the DFT code (2 atoms): 12 s on 8 vCPUs (AMD EPYC).", "r²SCAN+rVV10 relaxation of a clean slab (64 atoms): 550 s on 16 vCPUs (AMD EPYC).", "search for sites and paths on the learned potential PET-MAD-S v1.6.0 (65 atoms): 999 s on 8 vCPUs (AMD EPYC).", "r²SCAN+rVV10 single points that steer the search in the DFT code, 7 runs (65 atoms): 13 to 23 s each on one H100.", "search for sites and paths on the learned potential PET-OMAD-S v1.0.0, corrected to the DFT points so far, 2 runs (65 atoms): 119 to 174 s each on 8 vCPUs (AMD EPYC, Intel Xeon).", "r²SCAN+rVV10 points that settle a minimum, and its search for lower states, in the DFT code, 2 runs (65 atoms): 40 to 42 s each on one H100.", "r²SCAN+rVV10 points that settle a saddle, and its search for lower states, in the DFT code (65 atoms): 55 s on one H100.", "r²SCAN+rVV10 single point of a clean slab, with the search for lower states, in the DFT code (64 atoms): 496 s on 16 vCPUs (AMD EPYC).", "r²SCAN+rVV10 states of a free atom in the DFT code (1 atoms): 31 s on 8 vCPUs (AMD EPYC).", "r²SCAN+rVV10 single points for the adatom's vibrations in the DFT code, 2 runs (65 atoms): 23 to 32 s each on one H100.", "PBEsol relaxation of a bulk metal in the DFT code (2 atoms): 8 s on 8 vCPUs (AMD EPYC).", "PBEsol relaxation of a clean slab, 2 runs (64 atoms): 23 to 205 s each on 16 vCPUs (AMD EPYC).", "PBEsol single point of a clean slab, with the search for lower states, in the DFT code (64 atoms): 207 s on 16 vCPUs (AMD EPYC).", "PBEsol states of a free atom in the DFT code (1 atoms): 13 s on 8 vCPUs (AMD EPYC).", "PBEsol points that settle a minimum, and its search for lower states, in the DFT code (65 atoms): 27 s on one H100.", "PBEsol points that settle a saddle, and its search for lower states, in the DFT code (65 atoms): 26 s on one H100.", "RPBE relaxation of a bulk metal in the DFT code (2 atoms): 8 s on 8 vCPUs (AMD EPYC).", "RPBE relaxation of a clean slab, 2 runs (64 atoms): 34 to 338 s each on 16 vCPUs (Intel Xeon).", "RPBE single point of a clean slab, with the search for lower states, in the DFT code (64 atoms): 342 s on 16 vCPUs (AMD EPYC).", "RPBE states of a free atom in the DFT code (1 atoms): 13 s on 8 vCPUs (AMD EPYC).", "RPBE points that settle a minimum, and its search for lower states, in the DFT code (65 atoms): 28 s on one H100.", "RPBE points that settle a saddle, and its search for lower states, in the DFT code (65 atoms): 39 s on one H100."]}